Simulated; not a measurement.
{"formula": "Cs2RbCr2Cl7", "space_group": "I4/mmm", "property": "Bader charges", "method": {"name": "r²SCAN+U+rVV10 (U = 1 eV on Cr), with Bader's analysis of the density", "program": "our DFT code", "known_error": "In our tests on over 100 crystals, our DFT code's and VASP's mean charges of an element differed by 0.01 e in the median, and by about 0.3 e at most, in perchlorates, where our DFT code's match a calculation with all the electrons."}, "notes": ["A Bader charge is not an oxidation state: in a salt it's usually smaller, and in an alloy it also counts how the atoms share the space.", "Our own script averages the atoms' charges, and gives any maximum of the density on a bond between two like atoms of a non-metal or metalloid to those atoms.", "Electrons between the atoms, as in an electride, count as an atom's unless the density has a maximum there.", "The remaining notes are on the crystal's structure and ground state.", "r²SCAN+U+rVV10 can choose the wrong magnetic order, or give one to a crystal that really has none."], "caution": "The crystal's structure or ground state is in some doubt; see the notes after the results.", "structure": {"cell": {"a": 5.015, "c": 26.448}, "sites": [["Cs", "4e", 0, 0, 0.1823], ["Rb", "2a", 0, 0, 0], ["Cr", "4e", 0, 0, 0.4068], ["Cl", "2b", 0, 0, 0.5], ["Cl", "4e", 0, 0, 0.3134], ["Cl", "8g", 0, 0.5, 0.0907]], "relaxed_in": "r²SCAN+U+rVV10 (U = 1 eV on Cr)", "starting_structure": "a calculated one from the Alexandria database"}, "values": {"mean_charges_e": {"Cs": 0.86, "Rb": 0.88, "Cr": 1.38, "Cl": -0.77}, "mean_basin_volumes_Å3": {"Cs": 36.6, "Rb": 26.3, "Cr": 11.1, "Cl": 29.3}}, "ground_state": {"method": "r²SCAN+U+rVV10", "program": "our DFT code", "energy_above_hull_meV_per_atom": 20, "magnetic_order": "ferromagnetic", "kind_of_order_is_decided_in_this_method": false}, "repeats": [{"of": "Bader's analysis", "report": ["The program critic2 divided VASP's r²SCAN+U+rVV10 density of our DFT code's structure among the atoms by Bader's method.", "VASP can't search for the lowest filling of the d orbitals, so it was started from the one that our DFT code found, and kept that.", "Bader charges, in e, as each element's mean: Cs +0.86, Rb +0.88, Cr +1.38 and Cl −0.76."]}], "notes_on_the_results": {"notes": ["The remaining notes are on the crystal's structure and ground state.", "The magnetic order is undecided, since the lowest states are too close to rank with confidence.", "The Cr ions lie on a symmetry axis and, by a rough count from the net moment, may have their d level partly filled, and no run started from a Jahn–Teller distortion that alternates from ion to ion. So r²SCAN+U+rVV10 could have missed a gap that needs such a distortion, or an order of the orbitals or charges.", "The crystal comes out as a metal with its U, which suits insulators: a U favours moments, and an order of charges or orbitals that would open a gap can be missed."]}, "run_times": {"this_property": ["Our DFT code, r²SCAN+U+rVV10 single point with Bader charges (12 atoms, 256 k-points, spin-polarised): 46 s on 16 vCPUs (Intel Xeon)."]}}